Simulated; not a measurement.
{"formula": "Zn2Te3O8", "space_group": "C2/c", "property": "point defect", "of": {"defect": "Zn vacancy"}, "method": {"name": "HSE06 supercell at one k-point, with the atoms held where r²SCAN left them after a search in PBEsol, and corrected for its size", "program": "VASP 6.6.1, with our DFT code for the band gap and the permittivities, and pydefect 0.10.1 for the correction", "known_error": "This sort of defect wasn't checked systematically, but donors' levels deeper than 0.1 eV were 0.3 eV from measured ones on average, and anion vacancies' 0.5 eV; it binds localised holes less deeply than our study in r²SCAN, by up to 2 eV in the widest gaps."}, "notes": ["Charges from +4 to −2 were calculated, in a supercell of 78 atoms whose images lie 10.0 Å apart. There, at one mean-value k-point, away from Γ, VASP relaxed 47 defect structures with PBEsol, and then, with r²SCAN, the best at each charge that the defect held. A relaxation stops, often at its first step in the second functional, once it is predicted to gain under 4 meV more in the first or 8 meV in the second, and that gain is counted. One that runs out of steps may have up to 50 meV left. The size correction (after Kumagai and Oba) uses a static permittivity of 10 to 29 by axis.", "At a charge of 0 or above, the vacancy's holes can bond the anions around it in many ways. So further starting structures brought those anions together, or moved one towards the empty site. The most promising new structures, if any, were also relaxed in r²SCAN, and count where it finds them clearly lower. A still lower one isn't ruled out.", "Only the nearest neighbours are listed, so longer bonds may be left out.", "The remaining notes are on the crystal's structure and ground state.", "The gap in r²SCAN is typically 20 to 30% too narrow, by our tests."], "caution": "Some of these results are doubtful; see the notes after them.", "structure": {"cell": {"a": 12.696, "b": 5.192, "c": 11.833, "beta": 99.71}, "sites": [["Zn", "8f", 0.2275, 0.2197, 0.3427], ["Te", "4e", 0, 0.8664, 0.25], ["Te", "8f", 0.1368, 0.2035, 0.0534], ["O", "8f", 0.0815, 0.0908, 0.3545], ["O", "8f", 0.1133, 0.1037, 0.6411], ["O", "8f", 0.1971, 0.388, 0.1863], ["O", "8f", 0.2355, 0.5179, 0.4624]], "relaxed_in": "r²SCAN", "starting_structure": "a measured one from the Crystallography Open Database"}, "values": {"host_band_gap_eV": 4.75, "stable_charges": [2, 0, -2], "transition_levels": [{"charges": "+2/0", "above_valence_band_eV": 0.96, "below_conduction_band_eV": 3.79}, {"charges": "0/-2", "above_valence_band_eV": 1.52, "below_conduction_band_eV": 3.23}]}, "ground_state": {"method": "r²SCAN", "program": "our DFT code", "energy_above_hull_meV_per_atom": 0, "magnetic_order": "none"}, "notes_on_the_results": {"notes": ["VASP then ran HSE06 on six of the defect's structures and on the perfect cell, with the atoms held. Those are the states that were stable in r²SCAN or might become so, and the hybrid hasn't tested any other charge. The valence-band top is the perfect cell's highest level, moved by r²SCAN's step from its k-point to the true top, and the gap of 4.8 eV is HSE06's by our DFT code. These values leave out spin–orbit coupling, which narrows the ground state's gap by 0.03 eV.", "As the Fermi level rises through the gap, the defect's charge goes from +2 to 0, then −2. (+2/0) lies 0.96 eV above the valence-band top and 3.79 eV below the conduction-band bottom. It takes more than one electron at once (negative U), and there the charge +1 lies 0.16 eV higher. (0/−2) lies 1.52 eV above the valence-band top and 3.23 eV below the conduction-band bottom. It takes more than one electron at once (negative U), and there the charge −1 lies 0.16 eV higher.", "Counting from the valence-band top, the study from r²SCAN's energies, in the same gap, has (+2/0) at 0.76 eV; (0/−1) unsettled at 1.34 eV; (−1/−2) at 1.54 eV. That study's energy at a charge of −1 isn't plain r²SCAN's, whose self-interaction tends to spread a carrier. The trapped hole's energy is taken from its orbital, as calculated in the same structure without that carrier.", "At a charge of −2, its 5 nearest O (at first 2.00 to 2.20 Å away) move about 0.15 Å outwards. At a charge of 0, its 5 nearest O (at first 2.00 to 2.20 Å away) move by up to 0.4 Å outwards. At a charge of +2, one O atom nearby moves 2.1 Å, into the empty site, and then has 2 O at 1.41 to 1.47 Å.", "At a charge of +1, HSE06 leaves a force of 1.3 eV/Å, net of any in the perfect cell, on an atom of a localised state that misses being stable by 0.16 eV, so that state might gain up to some tenths of an eV by relaxing. With self-interaction taken out, the study in r²SCAN traps a hole 1.54 eV from the valence-band top, at a charge of −1. Methods can differ by half an eV or more on such a carrier, even on one structure.", "In the study in r²SCAN, the last hole at a charge of +2 is bound hardly more deeply, if at all, than one that traps itself in the perfect crystal, which gains 0.67 eV with its self-interaction avoided. So it may belong or pass to the host, and that charge may not be stable. HSE06 often makes so wide a gap too narrow, by a few tenths of an eV or, in the widest, by over 2 eV, so levels may lie further from one edge or both than is given, and one just inside the true gap may be missed."]}, "run_times": {"this_property": ["Our DFT code, r²SCAN single point (26 atoms, 24 k-points): 10 s on 4 vCPUs (AMD EPYC 9R45).", "Our DFT code, HSE06 single point with band energies (26 atoms, 16 k-points, bands at 4 k-points): 2.2 min on 16 vCPUs (AMD EPYC).", "Our DFT code, r²SCAN single point with band energies (26 atoms, 60 k-points, bands at 4 k-points): 21 s on 4 vCPUs (Intel Xeon 6975P-C).", "Our DFT code, r²SCAN DFPT Γ-point phonons, permittivity and Born charges with their ground state (26 atoms, 24 k-points, further k-points of its own for the field's response): 78 s on 16 vCPUs (Intel Xeon).", "pydefect, finite-size charge corrections, 55 runs: 2 to 12 s each on 4 vCPUs, summing to 3.1 min.", "Its runs, timed or not, include those on the perfect crystal, and the semilocal search for the defect's structures."]}}